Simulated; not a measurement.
{"formula": "Zr2Ni2IrPtAl2", "space_group": "P-4m2", "property": "Bader charges", "method": {"name": "r²SCAN, with Bader's analysis of the density", "program": "our DFT code", "known_error": "In our tests on over 100 crystals, our DFT code's and VASP's mean charges of an element differed by 0.01 e in the median, and by about 0.3 e at most, in perchlorates, where our DFT code's match a calculation with all the electrons."}, "notes": ["A Bader charge is not an oxidation state: in a salt it's usually smaller, and in an alloy it also counts how the atoms share the space.", "Our own script averages the atoms' charges, and gives any maximum of the density on a bond between two like atoms of a non-metal or metalloid to those atoms.", "Electrons between the atoms, as in an electride, count as an atom's unless the density has a maximum there.", "The values leave out spin–orbit coupling."], "caution": "The crystal's structure or ground state is in some doubt; see the notes after the results.", "values": {"mean_charges_e": {"Zr": 1.69, "Ni": -0.68, "Ir": -2.74, "Pt": -2.46, "Al": 1.59}, "mean_basin_volumes_Å3": {"Zr": 12.3, "Ni": 15.1, "Ir": 26.6, "Pt": 25.8, "Al": 7.8}}, "structure": {"cell": {"a": 4.383, "c": 6.397}, "sites": [["Zr", "2g", 0, 0.5, 0.2484], ["Ni", "1a", 0, 0, 0], ["Ni", "1c", 0.5, 0.5, 0.5], ["Ir", "1b", 0.5, 0.5, 0], ["Pt", "1d", 0, 0, 0.5], ["Al", "2g", 0, 0.5, 0.7542]], "relaxed_in": "r²SCAN", "starting_structure": "a calculated one from the Open Quantum Materials Database"}, "ground_state": {"method": "r²SCAN", "program": "our DFT code", "energy_above_hull_meV_per_atom": 67, "magnetic_order": "antiferromagnetic"}, "notes_on_the_results": {"notes": ["The remaining notes are on the crystal's structure and ground state.", "Only some starts reach its moments, and DFT often gives such a metal moments that the real one lacks, so this one's may not be real."]}, "run_times": {"this_property": ["Our DFT code, r²SCAN single point with Bader charges (16 atoms, 384 k-points, spin-polarised): 2.4 min on 16 vCPUs (AMD EPYC)."]}}